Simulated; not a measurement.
{"formula": "Ti5WRu6", "space_group": "Immm", "property": "electric field gradients and quadrupole couplings", "method": {"name": "r²SCAN", "program": "dft", "known_error": "In our tests on 74 crystals, 83 quadrupole couplings of various elements lay typically 10% from the measured ones, and within 25% four times in five, though small ones can be far off."}, "notes": ["The gradients are for atoms at rest. Vzz is the tensor's principal value of largest size. A coupling is the size of eQVzz/h, for the isotope's tabulated quadrupole moment Q (Stone, IAEA, INDC(NDS)-0833, 2021). A site's number counts its element's sites in the structure's order.", "Spin–orbit coupling is left out, which can move the gradients at and beside W. In our tests it moved some heavy elements' by next to nothing, and Bi's in Bi₂Se₃ by over half.", "We haven't compared a gradient at W with measurement, so the known error doesn't cover it."], "caution": "Some of these results are doubtful; see the notes after them.", "values": {"sites": {"Ti1": {"Vzz_1e21_V_per_m2": -0.49, "asymmetry": 0.38, "Vzz_axis": "along b", "isotope": "49Ti", "quadrupole_coupling_size_MHz": 2.94, "highest_NQR_line_MHz": 0.621}, "Ti2": {"Vzz_1e21_V_per_m2": 0.34, "asymmetry": 0.59, "Vzz_axis": "along b", "isotope": "49Ti", "quadrupole_coupling_size_MHz": 2.01, "highest_NQR_line_MHz": 0.415}, "Ti3": {"Vzz_1e21_V_per_m2": 0.15, "asymmetry": 0.03, "Vzz_axis": "along c", "isotope": "49Ti", "quadrupole_coupling_size_MHz": 0.902, "highest_NQR_line_MHz": 0.193}, "W": {"Vzz_1e21_V_per_m2": 1.8, "asymmetry": 0.91}, "Ru1": {"Vzz_1e21_V_per_m2": -1.44, "asymmetry": 0.6, "isotope": "101Ru", "quadrupole_coupling_size_MHz": 16.1, "highest_NQR_line_MHz": 4.54}, "Ru2": {"Vzz_1e21_V_per_m2": -1.08, "asymmetry": 0.09, "isotope": "101Ru", "quadrupole_coupling_size_MHz": 12.0, "highest_NQR_line_MHz": 3.6}}}, "structure": {"cell": {"a": 4.34, "b": 6.144, "c": 13.021}, "sites": [["Ti", "2a", 0, 0, 0], ["Ti", "4i", 0, 0, 0.3355], ["Ti", "4j", 0.5, 0, 0.1683], ["W", "2d", 0.5, 0, 0.5], ["Ru", "4h", 0, 0.2527, 0.5], ["Ru", "8l", 0, 0.249, 0.1666]], "relaxed_in": "r²SCAN", "starting_structure": "a calculated one from the Alexandria database"}, "ground_state": {"method": "r²SCAN", "program": "dft", "energy_above_hull_meV_per_atom": 53, "magnetic_order": "none"}, "notes_on_the_results": {"notes": ["At Ti1, a coarser mesh of k-points changes the gradient by 10%.", "At Ti2, a coarser mesh of k-points changes the gradient by 12%.", "At Ti3, a coarser mesh of k-points changes the gradient by 19%.", "At W, Ru1 and Ru2, a coarser mesh of k-points may change the gradient by up to a quarter, or by 0.04 × 10²¹ V/m² where it is small.", "Where the asymmetry is near 1, Vzz's sign and axis say little."]}, "run_times": {"this_property": ["r²SCAN single point with electric field gradients, 2 runs (12 atoms): 15 s (540 k-points) and 28 s (1,125 k-points) on 16 vCPUs (Intel Xeon)."]}}